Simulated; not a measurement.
{"formula": "Gd2O3", "space_group": "Ia-3", "property": "orbital make-up of the electronic states", "method": {"name": "r²SCAN, with Löwdin's projections of the states", "program": "our DFT code", "known_error": "In our tests on 61 crystals, our DFT code and VASP agreed within 0.05 eV on a centre and 1 point on a share nine times in ten, but another choice of orbitals often changes a share by 10 to 60% of itself, and typically moves a centre by 0.1 eV, or by 0.3 for an early metal's d and 0.7 for a metal's p."}, "notes": ["Our DFT code projects the states on free atoms' orbitals, made orthogonal by Löwdin's method, and our own script averages over energy, so counts and shares are approximate.", "A shell's centre is the mean energy of the middle 80% of its filled states, over all its element's atoms, and its marks are the means around their 10% and 90% points. Its count includes its share of the bonds, so a formally empty shell has one too.", "What a shell has below the lowest energy that is counted, as in the 2s bands of N, O and F, is left out, so its count can be short.", "r²SCAN puts Gd's filled 4f states about 3 eV too high, and its empty ones too low.", "Energies are from the valence-band top, and states are counted down to −12 eV. A shell may have gaps between its marks, so its centre is a mean and needn't be a level. Weight in a distant band can pull a mark far out, and the centre too.", "The shares of the highest filled and the lowest empty state are means over any states that are degenerate with them. Those within 0.3 eV can differ, since a flatter band nearby can outweigh that state.", "The d shell of Gd is wide enough to take in part of the neighbours' states, so its weight in the filled states can be too high.", "These states are calculated without spin–orbit coupling, which would split Gd 4f.", "The remaining notes are on the crystal's structure and ground state.", "The gap in r²SCAN is typically 20 to 30% too narrow, by our tests.", "r²SCAN can choose the wrong magnetic order, or give one to a crystal that really has none."], "caution": "Some of these results are doubtful; see the notes after them.", "structure": {"cell": {"a": 10.801}, "sites": [["Gd", "8a", 0, 0, 0], ["Gd", "24d", 0.2814, 0, 0.25], ["O", "48e", 0.0993, 0.1408, 0.6293]], "relaxed_in": "r²SCAN", "starting_structure": "a measured one from the Crystallography Open Database"}, "values": {"filled_shells": {"Gd 5d": {"electrons_per_atom": 1.2, "centre_eV": -2.1, "lower_mark_eV": -2.9, "upper_mark_eV": -0.9}, "Gd 4f": {"electrons_per_atom": 7.1, "centre_eV": -1.98, "lower_mark_eV": -2.4, "upper_mark_eV": -1.2}, "O 2p": {"electrons_per_atom": 4.9, "centre_eV": -1.59, "lower_mark_eV": -2.8, "upper_mark_eV": -0.4}}, "shares_within_0.3_eV_of_the_valence_band_top_percent": {"O 2p": 79, "Gd 4f": 16, "Gd 5d": 2, "the rest": 3}, "shares_within_0.3_eV_of_the_conduction_band_bottom_percent": {"Gd 5d": 21, "Gd 4f": 18, "O 2p": 7, "the rest": 54}, "shares_of_the_highest_filled_state_percent": {"O 2p": 79, "Gd 4f": 17, "Gd 5d": 1, "the rest": 3}, "shares_of_the_lowest_empty_state_percent": {"Gd 5d": 19, "Gd 4f": 14, "O 2p": 5, "the rest": 62}}, "ground_state": {"method": "r²SCAN", "program": "our DFT code", "energy_above_hull_meV_per_atom": 0, "magnetic_order": "ferrimagnetic", "kind_of_order_is_decided_in_this_method": false}, "notes_on_the_results": {"notes": ["The rest of the states lies in shells that aren't named, such as most elements' outer s, or in no orbital, as between the atoms. At the conduction-band bottom it is so large that the named shells are a poor description. Most metals' empty p shells aren't projected on, so their neighbours' counts and shares take in part of that weight.", "The remaining notes are on the crystal's structure and ground state.", "The magnetic order is undecided, since the lowest states are too close to rank with confidence. Its opposed Gd moments are equal, as in an antiferromagnet, and it counts as ferrimagnetic only because no symmetry relates their sites."]}, "run_times": {"this_property": ["Our DFT code, r²SCAN single point with density of states (40 atoms, 4×4×4 k-mesh, 8×8×8 k-mesh for the density of states, spin-polarised): 12 min on 16 vCPUs (AMD EPYC)."]}}